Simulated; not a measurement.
{"formula": "MgZnO2", "space_group": "Pmc2_1", "property": "a dopant's or impurity's charge states, levels and formation energy", "of": {"defect": "Mo on Mg's site"}, "series": ["Guests on Mg's site in MgZnO2 (Pmc2_1)", "Mo on Mg's site in different crystals"], "results": {"r²SCAN": {"method": {"name": "r²SCAN supercell at one k-point, searched from several starting structures in PBEsol, corrected for its size, and set against HSE06's band edges, with the energies of the states that are stable or nearly so from a larger supercell of 160 atoms", "program": "VASP 6.6.1 for the supercells and the alignment of the band edges, and our DFT code for the host's permittivities, gap in HSE06 and competing phases, with our own scripts for the search, the relaxations and the size correction", "known_error": "As it's run here, against 33 measured levels of 4d and 5d metals on a site (21 in Si or Ge), this method was 0.18 eV off on average, or 14% of the gap (35% at worst), and mostly too high, where guessing mid-gap is 26% off. Any that it didn't find in the gap (5) count as at its edge. That passed our mark. The tests of the method as it's run here weren't blind: the calculation, and our rules for which values count, were refined after results on those cases had been seen, though nothing was fitted to them. Formation energies were checked only for 8 interstitial 3d metals in Si, and were 0.43 eV (16%) from measured ones on average, and mostly too low.", "formation_energies": "They are VASP's, all lowered by 0.21 eV, which is our DFT code's difference from it on single points at a charge of +2, each with its own elements. That is because VASP's PAW files here are lighter."}, "values": {"host_band_gap_in_HSE06_eV": 3.87, "stable_charges": [4, 3, 2, 1], "further_charges_may_be_stable": true, "transition_levels": [{"charges": "+4/+3", "above_valence_band_eV": 0.73, "below_conduction_band_eV": 3.13}, {"charges": "+3/+2", "above_valence_band_eV": 1.32, "below_conduction_band_eV": 2.55}, {"charges": "+2/+1", "above_valence_band_eV": null, "below_conduction_band_eV": null}], "formation_energy_with_fermi_level_at_valence_band_top_eV": {"+4": -5.88, "+3": -5.14, "+2": -3.83, "+1": null}, "formation_energy_with_fermi_level_in_mid_gap_eV": 0.04, "growth_for_these_energies": {"favours_the_defect": "most", "chemical_potentials_from_elements_at_0_K_eV": {"Mo": -0.15, "Mg": -2.72}, "in_equilibrium_with": ["the phases into which the crystal would decompose, in its place", "solid MoZn₃ from OQMD", "solid ZnO from the Materials Project", "solid MgZnMo₃O₈ from our own calculations", "solid MgO from the Materials Project"]}, "unpaired_electrons": {"+4": 0, "+3": 1, "+2": 2}}, "bader_charges": {"method": "Bader's partition of r²SCAN's density in our DFT code, on VASP's structures and spins, in units of e. They are usually much smaller than formal charges.", "by_the_cell's_charge": {"+4": {"guest": 2.74, "atom_that_it_replaces": 1.74, "nearest_neighbours": [{"element": "O", "count": 4, "mean_charge": -1.11, "in_the_perfect_crystal": -1.5}]}, "+3": {"guest": 2.46, "atom_that_it_replaces": 1.74, "nearest_neighbours": [{"element": "O", "count": 4, "mean_charge": -1.21, "in_the_perfect_crystal": -1.5}]}, "+2": {"guest": 2.16, "atom_that_it_replaces": 1.74, "nearest_neighbours": [{"element": "O", "count": 4, "mean_charge": -1.29, "in_the_perfect_crystal": -1.5}]}}}, "second_code": {"method": "Our DFT code repeated the stable states in r²SCAN as single points on VASP's structures and spins, with its own PAW files and its own energies of the elements. It then searched each for a lower electronic state, with the spin free and the atoms held. The structures, the band edges, any change in a larger supercell and any hydrogen-like estimate are taken from the first calculation, so those aren't checked.", "levels_above_valence_band": {"(+4/+3)": {"VASP_eV": 0.73, "dft_eV": 0.79, "difference_as_percent_of_the_gap": 1.3}, "(+3/+2)": {"VASP_eV": 1.32, "dft_eV": 1.36, "difference_as_percent_of_the_gap": 1.2}}, "formation_energy_from_the_elements_in_mid_gap": {"VASP_eV": 2.81, "dft_eV": 2.6, "difference_as_percent": -7.6}, "search_by_charge": {"+4": "It found no state more than 0.05 eV lower.", "+3": "It found no state more than 0.05 eV lower.", "+2": "It found no state more than 0.05 eV lower."}}, "g0w0": {"method": "Our DFT code ran G₀W₀ from r²SCAN, without spin–orbit coupling, on the host's own cell, with a k-mesh of 4×3×3, and on the defect's closed shells, with the supercell's 64 sites and one k-point. A closed shell's quasiparticle gives the level with the atoms held, and our own code corrects that for the cell's size, taking its charge as a point. VASP's energy of the relaxation that follows is added where an electron leaves, and subtracted where one arrives. A level that takes several electrons at once is the mean of its steps. These levels weren't converged in the cell's size or checked against measurements, and a d or f level can depend strongly on the functional from which G₀W₀ starts.", "host's_gap_eV": 4.8, "levels": {"(+4/+3)": {"r²SCAN's_level_as_percent_of_HSE06's_gap": 19, "G₀W₀'s_level_above_its_valence_band_eV": 0.92, "as_percent_of_its_gap": 19, "steps": [{"from_charge": 4, "to_charge": 3, "G₀W₀'s_level_with_the_atoms_held_eV": 1.72, "r²SCAN's_relaxation_energy_eV": 0.95, "change_in_a_larger_supercell_eV": 0.15}]}}}}, "HSE06": {"method": {"name": "HSE06 supercell at one k-point, with the atoms relaxed from where r²SCAN left them after a search in PBEsol, and also from where the other hybrid did, and corrected for its size, with r²SCAN's changes of energy in a larger supercell of 160 atoms", "program": "Our DFT code, after the semilocal runs in VASP 6.6.1, with our own scripts for the search, the relaxations and the size correction", "known_error": "As it's run here, against 33 measured levels of 4d and 5d metals on a site (21 in Si or Ge), this method was 0.12 eV off on average, or 10% of the gap (32% at worst), and mostly too high, where guessing mid-gap is 26% off. Any that it didn't find in the gap (6) count as at its edge. That passed our mark. The tests of the method as it's run here weren't blind: the calculation, and our rules for which values count, were refined after results on those cases had been seen, though nothing was fitted to them."}, "values": {"host_band_gap_eV": 3.87, "stable_charges": [4, 3, 2, 1, 0], "further_charges_may_be_stable": true, "transition_levels": [{"charges": "+4/+3", "above_valence_band_eV": 0.6, "below_conduction_band_eV": 3.27}, {"charges": "+3/+2", "above_valence_band_eV": 1.23, "below_conduction_band_eV": 2.63}, {"charges": "+2/+1", "above_valence_band_eV": 3.64, "below_conduction_band_eV": 0.22, "doubt": "One of its states may have a widely spread carrier, so it is less sure"}, {"charges": "+1/0", "above_valence_band_eV": 3.72, "below_conduction_band_eV": 0.14, "doubt": "One of its states may have a widely spread carrier, so it is less sure"}], "capture_of_a_carrier": {"charge_before": 3, "captures": "electron", "zero_phonon_line_eV": 2.63, "relaxation_energy_eV": 1.19, "mean_phonon_energy_meV": 86, "huang_rhys_factor": 13.8, "classical_barrier_to_nonradiative_capture_eV": 0.44, "emission_peak_if_radiative_eV": 1.45, "emission_width_at_300_K_eV": 0.78}}}, "DD-RSH-CAM": {"method": {"name": "DD-RSH-CAM supercell at one k-point, with the atoms relaxed from where r²SCAN left them after a search in PBEsol, and also from where the other hybrid did, and corrected for its size, with r²SCAN's changes of energy in a larger supercell of 160 atoms", "program": "Our DFT code, after the semilocal runs in VASP 6.6.1, with our own scripts for the search, the relaxations and the size correction", "known_error": "As it's run here, against 31 measured levels of 4d and 5d metals on a site (21 in Si or Ge), this method was 0.17 eV off on average, or 13% of the gap (32% at worst), and mostly too high, where guessing mid-gap is 25% off. Any that it didn't find in the gap (6) count as at its edge. That passed our mark. It gave no value for 2 more. The tests of the method as it's run here weren't blind: the calculation, and our rules for which values count, were refined after results on those cases had been seen, though nothing was fitted to them."}, "values": {"host_band_gap_eV": 5.73, "stable_charges": [4, 3, 2, 0], "further_charges_may_be_stable": true, "transition_levels": [{"charges": "+4/+3", "above_valence_band_eV": 1.56, "below_conduction_band_eV": 4.17}, {"charges": "+3/+2", "above_valence_band_eV": 2.2, "below_conduction_band_eV": 3.53}, {"charges": "+2/0", "above_valence_band_eV": 4.96, "below_conduction_band_eV": 0.77}], "capture_of_a_carrier": {"charge_before": 3, "captures": "electron", "zero_phonon_line_eV": 3.53, "relaxation_energy_eV": 1.37, "mean_phonon_energy_meV": 91, "huang_rhys_factor": 15.1, "classical_barrier_to_nonradiative_capture_eV": 0.85, "emission_peak_if_radiative_eV": 2.16, "emission_width_at_300_K_eV": 0.86}}}}, "formation_energy_from_the_elements_in_mid_gap": {"about": "The guest comes from its element at 0 K, and any atom that it replaces returns to its own, so no compound limits their chemical potentials. The Fermi level is in the middle of HSE06's gap, and each method has its own lowest charge there. The elements have r²SCAN's structures and magnetic orders in each method, but for weak moments and moves worth under 0.05 eV, and any change that r²SCAN found in a larger supercell is added in each. Unless it's noted otherwise, the r²SCAN and rev-vdW-DF2 values are VASP's, shifted by our DFT code's difference from it on single points in r²SCAN. The HSE06 value comes from the same code and supercells as its levels, with no dispersion forces. The rev-vdW-DF2 value comes from single points in VASP on r²SCAN's structures and spins, at each charge within 0.5 eV of the lowest in r²SCAN. HSE06's and rev-vdW-DF2's formation energies haven't been checked against measurements. HSE06's value rests on elemental Mo, and a hybrid is poorly suited to a metal with partly filled d bands. The shift of VASP's values is 0.21 eV downwards.", "r²SCAN": {"program": "VASP, shifted towards our DFT code", "charge": 2, "energy_eV": 2.6}, "HSE06": {"program": "our DFT code", "charge": 2, "energy_eV": 2.44, "by_charge_with_fermi_level_at_valence_band_top_eV": {"+4": -3.25, "+3": -2.66, "+2": -1.42, "+1": 2.22, "0": 5.94}}, "rev-vdW-DF2": {"program": "VASP, shifted towards our DFT code", "charge": 2, "energy_eV": 2.96}, "agreement": {"on_the_sign": "they agree", "spread_eV": 0.52, "spread_as_percent_of_the_mean_size": 20}}, "explaining_quantities": {"about": "These are for the first supercell, and the charges that came out stable, except those whose energy is only an estimate. Each functional relaxes from the last one's structure, and stops once it's predicted to gain under 8 meV more (16 in r²SCAN, after its first step), so distances may be a few hundredths of an Å off its own minimum, or still the last one's. One k-point can split bonds that should be equal, by as much as 6% for a soft centre in a narrow gap, and so a splitting of that size doesn't show a real distortion. A guest's move off its site may be false too. Orbitals are Kohn–Sham ones at the supercell's one k-point, which misses the band edges, and count from that functional's own valence-band top with no correction for the cell's charge, so they aren't transition levels. The nearest atoms needn't all be bonded.", "host_band_edges_on_r²SCAN's_structure_with_the_mean_potentials_aligned": {"r²SCAN": {"valence_band_top_eV": 0.0, "conduction_band_bottom_eV": 2.66}, "HSE06": {"valence_band_top_eV": -0.92, "conduction_band_bottom_eV": 2.95}}, "host_static_permittivity_in_r²SCAN_principal_values": [6.5, 6.9, 7.7], "r²SCAN": {"moments_and_shares": "within VASP's atomic spheres", "nearest_atoms_of_the_replaced_atom_Å": {"O": [1.96, 1.96, 1.97, 1.97]}, "by_charge": {"+4": {"nearest_atoms_Å": {"O": [1.79, 1.79, 1.79, 1.8]}, "guest_off_its_site_Å": 0.06, "largest_move_of_a_host_atom_Å": 0.29, "the_cell's_moment_μB": 0, "highest_filled_orbital": {"eV": -0.26, "percent_on_the_guest": 0}, "lowest_empty_orbital": {"eV": 1.54, "percent_on_the_guest": 70}}, "+3": {"nearest_atoms_Å": {"O": [1.84, 1.84, 1.89, 1.9]}, "guest_off_its_site_Å": 0.17, "largest_move_of_a_host_atom_Å": 0.24, "the_cell's_moment_μB": 1, "moment_on_the_guest_μB": 0.81, "highest_filled_orbital": {"eV": 1.04, "percent_on_the_guest": 69}, "lowest_empty_orbital": {"eV": 1.7, "percent_on_the_guest": 70}}, "+2": {"nearest_atoms_Å": {"O": [1.93, 1.94, 1.94, 2.03]}, "guest_off_its_site_Å": 0.27, "largest_move_of_a_host_atom_Å": 0.26, "the_cell's_moment_μB": 2, "moment_on_the_guest_μB": 1.65, "highest_filled_orbital": {"eV": 1.29, "percent_on_the_guest": 70}, "lowest_empty_orbital": {"eV": 3.22, "percent_on_the_guest": 21}}}}, "HSE06": {"moments_and_shares": "Hirshfeld's and Voronoi's, in our DFT code", "nearest_atoms_of_the_replaced_atom_Å": {"O": [1.96, 1.96, 1.97, 1.98]}, "by_charge": {"+4": {"nearest_atoms_Å": {"O": [1.75, 1.75, 1.77, 1.78]}, "guest_off_its_site_Å": 0.06, "largest_move_of_a_host_atom_Å": 0.31, "the_cell's_moment_μB": 0, "highest_filled_orbital": {"eV": -0.27, "percent_on_the_guest": 0}, "lowest_empty_orbital": {"eV": 3.13, "percent_on_the_guest": 57}}, "+3": {"nearest_atoms_Å": {"O": [1.81, 1.82, 1.85, 1.86]}, "guest_off_its_site_Å": 0.13, "largest_move_of_a_host_atom_Å": 0.24, "the_cell's_moment_μB": 1, "moment_on_the_guest_μB": 0.76, "highest_filled_orbital": {"eV": 1.25, "percent_on_the_guest": 56}, "lowest_empty_orbital": {"eV": 3.34, "percent_on_the_guest": 59}}, "+2": {"nearest_atoms_Å": {"O": [1.91, 1.91, 1.91, 2.01]}, "guest_off_its_site_Å": 0.27, "largest_move_of_a_host_atom_Å": 0.26, "the_cell's_moment_μB": 2, "moment_on_the_guest_μB": 1.59, "highest_filled_orbital": {"eV": 1.48, "percent_on_the_guest": 58}, "lowest_empty_orbital": {"eV": 4.48, "percent_on_the_guest": 5}}, "+1": {"nearest_atoms_Å": {"O": [1.9, 1.9, 1.91, 2.03]}, "guest_off_its_site_Å": 0.3, "largest_move_of_a_host_atom_Å": 0.25, "the_cell's_moment_μB": 3, "moment_on_the_guest_μB": 1.68, "highest_filled_orbital": {"eV": 4.11, "percent_on_the_guest": 6}, "lowest_empty_orbital": {"eV": 4.54, "percent_on_the_guest": 3}}, "0": {"nearest_atoms_Å": {"O": [1.97, 2.08, 2.09, 2.33]}, "guest_off_its_site_Å": 0.4, "largest_move_of_a_host_atom_Å": 0.37, "the_cell's_moment_μB": 4, "moment_on_the_guest_μB": 2.88, "highest_filled_orbital": {"eV": 3.28, "percent_on_the_guest": 39}, "lowest_empty_orbital": {"eV": 4.63, "percent_on_the_guest": 4}}}}, "DD-RSH-CAM": {"moments_and_shares": "Hirshfeld's and Voronoi's, in our DFT code", "nearest_atoms_of_the_replaced_atom_Å": {"O": [1.96, 1.96, 1.96, 1.97]}, "by_charge": {"+4": {"nearest_atoms_Å": {"O": [1.73, 1.74, 1.75, 1.75]}, "guest_off_its_site_Å": 0.04, "largest_move_of_a_host_atom_Å": 0.31, "the_cell's_moment_μB": 0, "highest_filled_orbital": {"eV": -0.32, "percent_on_the_guest": 0}, "lowest_empty_orbital": {"eV": 5.2, "percent_on_the_guest": 57}}, "+3": {"nearest_atoms_Å": {"O": [1.8, 1.8, 1.83, 1.84]}, "guest_off_its_site_Å": 0.09, "largest_move_of_a_host_atom_Å": 0.22, "the_cell's_moment_μB": 1, "moment_on_the_guest_μB": 0.77, "highest_filled_orbital": {"eV": 1.2, "percent_on_the_guest": 54}, "lowest_empty_orbital": {"eV": 5.43, "percent_on_the_guest": 59}}, "+2": {"nearest_atoms_Å": {"O": [1.9, 1.9, 1.9, 1.99]}, "guest_off_its_site_Å": 0.23, "largest_move_of_a_host_atom_Å": 0.25, "the_cell's_moment_μB": 2, "moment_on_the_guest_μB": 1.62, "highest_filled_orbital": {"eV": 1.39, "percent_on_the_guest": 56}, "lowest_empty_orbital": {"eV": 6.36, "percent_on_the_guest": 4}}, "0": {"nearest_atoms_Å": {"O": [2.07, 2.08, 2.08, 2.4]}, "guest_off_its_site_Å": 0.25, "largest_move_of_a_host_atom_Å": 0.23, "the_cell's_moment_μB": 4, "moment_on_the_guest_μB": 3.18, "highest_filled_orbital": {"eV": 3.72, "percent_on_the_guest": 59}, "lowest_empty_orbital": {"eV": 6.59, "percent_on_the_guest": 2}}}}}, "structure": {"host": {"relaxed_in": "r²SCAN", "relaxed_by": "our DFT code", "cell": {"a": 3.265, "b": 5.614, "c": 5.153}, "sites": [["Mg", "2a", 0, 0.1706, 0], ["Zn", "2b", 0.5, 0.333, 0.5002], ["O", "2a", 0, 0.1638, 0.6163], ["O", "2b", 0.5, 0.3324, 0.1146]], "starting_structure": "an ordered model of a disordered alloy, made by putting other elements into a structure from the Materials Project or the Crystallography Open Database and relaxing it with the learned potential PET-OMat"}, "defect_in_r²SCAN": {"supercell_vectors_Å": [[-6.529, 5.614, 5.153], [-6.529, 5.614, -5.153], [-6.529, -5.614, 5.153]], "the_16_nearest_atoms_from_the_guest_by_charge_Å": {"+4": [["O", 0.02, -0.08, -1.78], ["O", 0.01, -1.7, 0.57], ["O", -1.5, 0.85, 0.48], ["O", 1.52, 0.84, 0.48], ["O", 0.01, 0.0, 3.03], ["Mg", 0.01, -1.93, 2.69], ["Mg", -3.36, 0.0, -0.06], ["Zn", -1.66, 0.97, 2.77], ["Mg", 3.38, 0.0, -0.06], ["Mg", 0.01, -2.03, -2.71], ["Zn", 1.68, 0.97, 2.77], ["Zn", -1.63, 3.01, -0.1], ["Zn", 1.65, 3.01, -0.1], ["Zn", -1.84, -2.94, -0.11], ["Zn", 1.87, -2.94, -0.11], ["Zn", -1.86, 1.06, -2.75]], "+3": [["O", -1.62, 0.8, 0.36], ["O", 1.62, 0.79, 0.37], ["O", 0.0, -1.84, 0.44], ["O", 0.0, -0.07, -1.9], ["O", 0.0, -0.06, 2.79], ["Mg", 0.0, -2.02, 2.48], ["Zn", -1.71, 0.91, 2.57], ["Zn", 1.72, 0.91, 2.57], ["Zn", 1.65, 2.89, -0.22], ["Zn", -1.65, 2.9, -0.23], ["Mg", -3.37, -0.08, -0.21], ["Mg", 3.37, -0.08, -0.21], ["Mg", 0.0, -1.97, -2.77], ["Zn", 1.75, -2.95, -0.22], ["Zn", -1.75, -2.95, -0.22], ["Zn", 1.73, 0.93, -2.82]], "+2": [["O", -1.67, 0.93, 0.3], ["O", 0.0, -1.91, 0.33], ["O", 1.67, 0.93, 0.3], ["O", 0.0, -0.03, -2.03], ["O", 0.0, -0.02, 2.65], ["Mg", 0.0, -1.99, 2.36], ["Zn", 1.73, 0.98, 2.39], ["Zn", -1.73, 0.98, 2.4], ["Zn", -1.64, 2.9, -0.33], ["Zn", 1.64, 2.9, -0.33], ["Mg", 3.34, -0.01, -0.31], ["Mg", -3.34, 0.0, -0.31], ["Zn", 1.73, -2.89, -0.33], ["Zn", -1.73, -2.89, -0.33], ["Mg", 0.0, -1.89, -2.86], ["Zn", 1.64, 0.93, -2.87]]}}}, "notes": {"on all the methods": ["Charges from +4 to 0 were calculated, in a supercell of 64 atoms whose images lie 10.0 Å apart. There, at one mean-value k-point, away from Γ, VASP relaxed 48 defect structures with PBEsol, and then, with r²SCAN, the best at each charge that the defect held. A relaxation stops, often at its first step in the second functional, once it is predicted to gain under 4 meV more in the first or 8 meV in the second (16 after its first step), and that gain is counted. One that runs out of steps may have up to 50 meV left. The size correction (after Kumagai and Oba) uses a static permittivity of 6.5 to 7.7 by axis. Of the structures in PBEsol, 20 began from random distortions, at charges of +4, +3 and +2. Where PBEsol left other forms near the best there, the lowest few were relaxed in r²SCAN too. Last, two in PBEsol began from the best structure of a nearby charge. That stage found no clearly lower state that is counted. Since the first supercell's size can decide between close structures, one more of them, at a charge of +3, was relaxed in r²SCAN in a larger one too. No clearly lower state came of that.", "Only the nearest neighbours are listed, so longer bonds may be left out.", "Every value leaves out spin–orbit coupling, which in r²SCAN hardly changes the host's gap.", "The host was relaxed with its symmetry kept. On a coarser k-mesh that both codes took, VASP's gap with the supercell's PAW files differs from our DFT code's in HSE06 by −0.040 eV (−1.0%), and in DD-RSH-CAM by −0.059 eV (−1.0%). The conduction-band bottom is set by our DFT code's gap, so depths below it from VASP's cells would change by as much against VASP's own.", "DD-RSH-CAM's share of exact exchange comes from the electronic permittivity in r²SCAN, and wasn't made self-consistent. Fitted to the screening in the random-phase approximation on r²SCAN's bands, its inverse range is 1.39 Å⁻¹.", "The search can still miss a lower structure. In 91 settled defects of a random sample, twelve further random starting structures at each charge that they held lowered the least energy at some Fermi level by over 0.1 eV in 11, in r²SCAN's first supercell. The median of those falls was 0.4 eV (17% of the gap), and the largest 1.9 eV. Counting unstable charges too, 27 of 424 states fell by over 0.1 eV. This record's values include no such further random structures.", "To scale any error here, 0.1 eV is 2.6% of this crystal's gap in HSE06. The tests and other runs of ours that the methods' notes cite mostly used earlier builds of the programs."], "on r²SCAN": ["Aligned by the mean electrostatic potential, HSE06's valence-band top lies 0.92 eV below r²SCAN's, and its conduction-band bottom 0.29 eV above r²SCAN's, whose gap is 2.66 eV with the supercell's settings. Unless it is said below, a deep level stays put while those edges move, so its depth changes by that edge's shift.", "With r²SCAN, VASP also relaxed the states that are stable or nearly so in a larger supercell, of 160 atoms whose images lie 13.1 Å apart, and corrected them likewise. That changed their energies by −0.32 eV at +4, −0.16 eV at +3 and −0.06 eV at +2. The results include those changes, while the structures and the relaxation that follows a capture are the first cell's. Any other charge takes the change of the nearest one that was repeated. Counting from the valence-band top, the first cell alone gave (+4/+3) at 0.58 eV; (+3/+2) at 1.21 eV; (+2/+1) not settled; (+1/0) not settled. A still larger cell might move (+4/+3) and (+3/+2) by up to as much again, either way.", "The level (+2/+1) isn't given: a further electron may well be held like the one before it, but this method can't show how deeply. It isn't known whether the defect can turn negative.", "At a charge of +4, it has 4 O at 1.79 Å, where Mg had 4 O at 1.97 Å. At a charge of +3, with one unpaired electron and 86% of the atoms' spin on one Mo, it has 4 O at 1.84 to 1.90 Å, where Mg had 4 O at 1.97 Å. At a charge of +2, with two unpaired electrons and 88% of the atoms' spin on one Mo, it has 4 O at 1.93 to 2.03 Å, where Mg had 4 O at 1.97 Å, and lies 0.3 Å off the site.", "These energies put the crystal 51 meV per atom above its competing phases of other formulas, so it is taken as level with them, which narrows the chemical potentials' range or fixes them.", "Of that relaxation, 0.32 eV is the correction for the cell's size, mostly for the ions' polarisation beyond it. The motion and its forces are only those within the cell. By the forces that set off that motion, the phonons' mean energy is 78 meV, and so the Huang–Rhys factor is 12. That makes the band 0.65 eV wide at half its height in the cold, and 0.68 eV at 300 K. The two states' parabolas cross 0.65 eV up, which is the classical barrier to capture without light. Any error in HSE06's gap passes into these energies. Stiff modes rule the phonons' mean energy, so the Huang–Rhys factor is a lower bound. This isn't the light of a transition within Mo's own d or f shells, which wasn't calculated. In our tests of an earlier version of this method in GaN, emission peaks were 0.15 to 0.9 eV too low, or 4 to 26% of its gap.", "Where Mo has a partly filled d or f shell, its levels are less sure, since r²SCAN misplaces such a shell. At a charge of 0 a state with two unpaired electrons lay lowest in PBEsol, but had some of its charge in a band. So the one that was kept, with no unpaired electrons, may be an excited state, and that charge more stable than it seems.", "Whether a charge more negative than +1 is stable isn't known, since that turns on an energy that this method can't give.", "These numbers aren't settled, and are only for information. With the Fermi level at the valence-band top, the formation energy came out at −0.21 eV or less at a charge of +1 and 3.57 eV or less at 0. A bound isn't a run's energy, but that of the next charge with a weakly bound carrier added.", "O₂ is taken as no richer than at 1000 K and 1 bar, and all else is at 0 K. With the Fermi level less than 1.91 eV above the valence-band top its energy is below zero, so it would form until it had pushed the Fermi level back. No growth is in equilibrium with so unstable a crystal. ", "The size correction reaches 5.4 eV in the first supercell, so the energy at a charge of +4, +3 and +2 is less sure. The level (+4/+3) lies inside r²SCAN's own valence band, and would leave the gap if it moved with that edge to HSE06's. HSE06 often makes so wide a gap too narrow, by a few tenths of an eV or, in the widest, by over 2 eV, so levels may lie further from one edge or both than is given, and one just inside the true gap may be missed. The edges' error also passes into the formation energies of charged states, and of those with a shallow or localised carrier.", "The chemical potentials rest on energies at 0 K in r²SCAN, by our DFT code, of the elements, the host and any competing phases, each relaxed within its symmetry and searched for lower magnetic states in small cells. Those phases were picked from lists of known and predicted crystals by earlier calculations and learned potentials' estimates, so one may have been missed. Unmeasured cells that seem to be only the host with a little of the guest weren't counted.", "The potentials depend on a compound of which our lists have no measured structure. If it isn't really so stable, the defect would usually cost less."], "on HSE06": ["Our DFT code then relaxed the perfect cell and seven of the defect's structures in HSE06, on the same lattice. The perfect cell's atoms moved by up to 0.01 Å, which gained 0.01 eV, and the defect's structures were given the same moves beforehand. The valence-band top and the gap of 3.87 eV are HSE06's by our DFT code for the crystal's own cell, whose atoms were relaxed likewise, but on a k-mesh and with its symmetry kept. That hardly changed the gap.", "A carrier is widely spread in the hybrid. Such an electron's level is less sure, and for interstitial 3d metals in Si has come out too shallow.", "At each structure's end our DFT code searched for a lower electronic state, with the net spin free. The atoms were held in that search, so it can miss a state that is lower only once they have moved. For the states that count it found none more than 0.03 eV lower.", "At a charge of 0 the defect was also relaxed from the structure and spin that it has in DD-RSH-CAM, which gave the state that counts, whose gain on relaxing is from there.", "With r²SCAN, VASP also relaxed the states that are stable or nearly so in a larger supercell, of 160 atoms whose images lie 13.1 Å apart, and corrected them likewise. That changed their energies by −0.32 eV at +4, −0.16 eV at +3 and −0.06 eV at +2. HSE06 wasn't run in that cell, and its energies at those charges are given the same changes. A still larger cell might move a level by up to as much again, either way. Any other charge takes the change of the nearest one that was repeated.", "As the Fermi level rises through the gap, the defect's charge goes from +4 to +3, then +2, then +1, then 0. (+4/+3) lies 0.60 eV above the valence-band top and 3.27 eV below the conduction-band bottom. (+3/+2) lies 1.23 eV above the valence-band top and 2.63 eV below the conduction-band bottom. (+2/+1) lies 3.64 eV above the valence-band top and 0.22 eV below the conduction-band bottom. (+1/0) lies 3.72 eV above the valence-band top and 0.14 eV below the conduction-band bottom. No negative state was found to be stable in the gap.", "Counting from the valence-band top, the study from r²SCAN's energies, in the same gap, has (+4/+3) at 0.73 eV; (+3/+2) at 1.32 eV; (+2/+1) not settled; (+1/0) not settled. Not all of that study's levels are settled.", "At a charge of +4, it has 4 O at 1.75 to 1.78 Å, where Mg had 4 O at 1.97 Å. At a charge of +3, with one unpaired electron and 76% of the atoms' spin on one Mo, it has 4 O at 1.81 to 1.86 Å, where Mg had 4 O at 1.97 Å. At a charge of +2, with two unpaired electrons and 79% of the atoms' spin on one Mo, it has 4 O at 1.91 to 2.01 Å, where Mg had 4 O at 1.97 Å, and lies 0.3 Å off the site. At a charge of +1, with three unpaired electrons and 56% of the atoms' spin on one Mo, it has 4 O at 1.90 to 2.03 Å, where Mg had 4 O at 1.97 Å, and lies 0.3 Å off the site. At a charge of 0, with four unpaired electrons and 72% of the atoms' spin on one Mo, it has 4 O at 1.97 to 2.33 Å, where Mg had 4 O at 1.97 Å, and lies 0.4 Å off the site.", "The defect's own relaxation in HSE06 gained 0.10 eV at +4, 0.08 eV at +3, 0.07 eV at +2, 0.01 eV at +1 and 0.17 eV at 0. At a charge of +1 a carrier has a wide orbital, which in so small a cell gains up to 0.17 eV too much by exchange with itself, so it may be bound that much less.", "At a charge of +3 the defect can capture an electron from the conduction-band bottom, which frees 2.63 eV. The atoms then move, by 2.7 amu^½ Å in mass-weighted distance, and give 1.19 eV to phonons, so the emission peaks at 1.45 eV. Of that relaxation, 0.32 eV is the correction for the cell's size, mostly for the ions' polarisation beyond it. The motion and its forces are only those within the cell. By the forces that set off that motion, the phonons' mean energy is 86 meV, and so the Huang–Rhys factor is 14. That makes the band 0.75 eV wide at half its height in the cold, and 0.78 eV at 300 K. The two states' parabolas cross 0.44 eV up, which is the classical barrier to capture without light. Any error in HSE06's gap passes into these energies. Stiff modes rule the phonons' mean energy, so the Huang–Rhys factor is a lower bound. This isn't the light of a transition within Mo's own d or f shells, which wasn't calculated. This hybrid's light, as it's calculated here, wasn't checked against measurement.", "Where Mo has a partly filled d or f shell, its levels are less sure, since its starting structures and spins come from semilocal functionals, and a hybrid too can misplace such a shell. No run was made at a negative charge, since the search stops where PBEsol shows no level of the defect's own for more electrons, so such a state isn't ruled out.", "The charge +1 is stable by only 0.04 eV, which is within this method's error, so it may not be stable at all. HSE06 often makes so wide a gap too narrow, by a few tenths of an eV or, in the widest, by over 2 eV, so levels may lie further from one edge or both than is given, and one just inside the true gap may be missed."], "on DD-RSH-CAM": ["Our DFT code then relaxed the perfect cell and seven of the defect's structures in DD-RSH-CAM, on the same lattice. The perfect cell's atoms moved by up to 0.01 Å, which gained 0.01 eV, and the defect's structures were given the same moves beforehand. The valence-band top and the gap of 5.73 eV are DD-RSH-CAM's by our DFT code for the crystal's own cell, whose atoms were relaxed likewise, but on a k-mesh and with its symmetry kept. That widened the gap by 0.01 eV. DD-RSH-CAM's share of exact exchange falls from 100% at short range to 30% at long range, which is the inverse of the crystal's electronic permittivity, and is half way between at 0.3 Å.", "At each structure's end our DFT code searched for a lower electronic state, with the net spin free. The atoms were held in that search, so it can miss a state that is lower only once they have moved. At a charge of 0 the state that counts is that search's, with four unpaired electrons, and lies 0.98 eV below the state with no net spin from which the search began, which is part of its gain on relaxing.", "At a charge of 0 the defect was also relaxed from the structure and spin that it has in HSE06, which gave no clearly lower state that it holds tightly.", "With r²SCAN, VASP also relaxed the states that are stable or nearly so in a larger supercell, of 160 atoms whose images lie 13.1 Å apart, and corrected them likewise. That changed their energies by −0.32 eV at +4, −0.16 eV at +3 and −0.06 eV at +2. DD-RSH-CAM wasn't run in that cell, and its energies at those charges are given the same changes. A still larger cell might move a level by up to as much again, either way. Any other charge takes the change of the nearest one that was repeated.", "As the Fermi level rises through the gap, the defect's charge goes from +4 to +3, then +2, then 0. (+4/+3) lies 1.56 eV above the valence-band top and 4.17 eV below the conduction-band bottom. (+3/+2) lies 2.20 eV above the valence-band top and 3.53 eV below the conduction-band bottom. (+2/0) lies 4.96 eV above the valence-band top and 0.77 eV below the conduction-band bottom. It takes more than one electron at once (negative U), and there the charge +1 lies 0.13 eV higher. No negative state was found to be stable in the gap.", "Counting from the valence-band top, the study from r²SCAN's energies, in HSE06's gap of 3.9 eV, has (+4/+3) at 0.73 eV; (+3/+2) at 1.32 eV; (+2/+1) not settled; (+1/0) not settled. Not all of that study's levels are settled.", "At a charge of +4, it has 4 O at 1.74 Å, where Mg had 4 O at 1.97 Å. At a charge of +3, with one unpaired electron and 77% of the atoms' spin on one Mo, it has 4 O at 1.80 to 1.84 Å, where Mg had 4 O at 1.97 Å. At a charge of +2, with two unpaired electrons and 81% of the atoms' spin on one Mo, it has 4 O at 1.90 to 1.99 Å, where Mg had 4 O at 1.97 Å. At a charge of 0, with four unpaired electrons and 80% of the atoms' spin on one Mo, it has 4 O at 2.07 to 2.40 Å, where Mg had 4 O at 1.97 Å, and lies 0.3 Å off the site.", "The defect's own relaxation in DD-RSH-CAM gained 0.24 eV at +4, 0.18 eV at +3, 0.12 eV at +2, 0.04 eV at +1 and 1.39 eV at 0.", "At a charge of +3 the defect can capture an electron from the conduction-band bottom, which frees 3.53 eV. The atoms then move, by 2.9 amu^½ Å in mass-weighted distance, and give 1.37 eV to phonons, so the emission peaks at 2.16 eV. Of that relaxation, 0.33 eV is the correction for the cell's size, mostly for the ions' polarisation beyond it. The motion and its forces are only those within the cell. By the forces that set off that motion, the phonons' mean energy is 91 meV, and so the Huang–Rhys factor is 15. That makes the band 0.83 eV wide at half its height in the cold, and 0.86 eV at 300 K. The two states' parabolas cross 0.85 eV up, which is the classical barrier to capture without light. Any error in DD-RSH-CAM's gap passes into these energies. Stiff modes rule the phonons' mean energy, so the Huang–Rhys factor is a lower bound. This isn't the light of a transition within Mo's own d or f shells, which wasn't calculated. This hybrid's light, as it's calculated here, wasn't checked against measurement.", "Where Mo has a partly filled d or f shell, its levels are less sure, since its starting structures and spins come from semilocal functionals, and a hybrid too can misplace such a shell. No run was made at a negative charge, since the search stops where PBEsol shows no level of the defect's own for more electrons, so such a state isn't ruled out.", "In our tests on oxides of Zn, Cd or main-group metals, DD-RSH-CAM's gap was usually wider than the measured one, in nine of them by 0.7 eV on average. So this gap may be too wide, and levels may lie nearer one edge or both than is given."]}, "run_times": ["HSE06 single point, with a search for lower states, in our DFT code, 2 runs (64 atoms): 159 to 368 s each on 8 vCPUs (AMD EPYC, Intel Xeon).", "HSE06 relaxation, with a search for lower states, in our DFT code, 8 runs (64 atoms): 133 to 2,805 s each on 8 vCPUs (AMD EPYC, Intel Xeon).", "HSE06 band edges of the host in our DFT code (8 atoms): 12 s on 16 vCPUs (AMD EPYC).", "HSE06 relaxation of the host's own cell in our DFT code (8 atoms): 16 s on 8 vCPUs (AMD EPYC).", "HSE06 band edges of the host in our DFT code (8 atoms): 24 s on 8 vCPUs (AMD EPYC).", "DD-RSH-CAM single point, with a search for lower states, in our DFT code, 2 runs (64 atoms): 240 to 408 s each on 8 vCPUs (AMD EPYC).", "DD-RSH-CAM relaxation, with a search for lower states, in our DFT code, 8 runs (64 atoms): 191 to 4,731 s each on 8 vCPUs (AMD EPYC, Intel Xeon).", "DD-RSH-CAM band edges of the host in our DFT code (8 atoms): 14 s on 16 vCPUs (AMD EPYC).", "DD-RSH-CAM relaxation of the host's own cell in our DFT code (8 atoms): 81 s on 8 vCPUs (Intel Xeon).", "DD-RSH-CAM band edges of the host in our DFT code (8 atoms): 54 s on 8 vCPUs (Intel Xeon).", "HSE06 single point of a reference in our DFT code, 2 runs (1 to 2 atoms): 21 to 24 s each on 8 vCPUs (AMD EPYC).", "r²SCAN single point, with a search for lower states, in our DFT code, 4 runs (64 atoms): 29 to 91 s each on 8 vCPUs (AMD EPYC, Intel Xeon).", "r²SCAN single point of a reference in our DFT code, 2 runs (1 to 2 atoms): 4 s each on 8 vCPUs (AMD EPYC).", "G₀W₀ of the host in our DFT code (8 atoms): 10 s on 16 vCPUs (AMD EPYC).", "G₀W₀ of a doped supercell in our DFT code (64 atoms): 34 s on 16 vCPUs (AMD EPYC)."]}